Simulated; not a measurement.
{"formula": "YZrAs2", "space_group": "R-3m", "property": "electric field gradients and quadrupole couplings", "method": {"name": "r²SCAN", "program": "dft", "known_error": "In our tests on 74 crystals, 83 quadrupole couplings of various elements lay typically 10% from the measured ones, and within 25% four times in five, though small ones can be far off."}, "notes": ["The gradients are for atoms at rest. Vzz is the tensor's principal value of largest size. A coupling is the size of eQVzz/h, for the isotope's tabulated quadrupole moment Q (Stone, IAEA, INDC(NDS)-0833, 2021)."], "caution": "Some of these results are doubtful; see the notes after them.", "structure": {"cell": {"a": 3.961, "c": 19.627}, "sites": [["Y", "3a", 0, 0, 0], ["Zr", "3b", 0, 0, 0.5], ["As", "6c", 0, 0, 0.2454]], "relaxed_in": "r²SCAN", "starting_structure": "a calculated one from the Alexandria database"}, "values": {"sites": {"Y": {"Vzz_1e21_V_per_m2": 0.68, "asymmetry": 0.0}, "Zr": {"Vzz_1e21_V_per_m2": -1.57, "asymmetry": 0.0, "isotope": "91Zr", "quadrupole_coupling_size_MHz": 6.67, "highest_NQR_line_MHz": 2.0}, "As": {"Vzz_1e21_V_per_m2": -0.59, "asymmetry": 0.0, "Vzz_axis": "along c", "isotope": "75As", "quadrupole_coupling_size_MHz": 4.45, "highest_NQR_line_MHz": 2.23}}}, "ground_state": {"method": "r²SCAN", "program": "dft", "energy_above_hull_meV_per_atom": 26, "magnetic_order": "none"}, "notes_on_the_results": {"notes": ["By Löwdin's projections, As's p orbital along the axis of Vzz holds 1.34 electrons, and the two across it 1.33 each on average. These counts move charge from anions to cations, so they compare only between sites with like neighbours, and to about 0.03 electron. In our tests an imbalance of under 0.2 electron followed the gradient poorly.", "At Y and Zr, a coarser mesh of k-points may change the gradient by up to a quarter, or by 0.04 × 10²¹ V/m² where it is small."]}, "run_times": {"this_property": ["r²SCAN single point with electric field gradients, 2 runs (4 atoms): 8 s (5,324 k-points) and 14 s (10,976 k-points) on 16 vCPUs (AMD EPYC).", "r²SCAN single point (4 atoms, 2,704 k-points): 14 s on 4 vCPUs (AMD EPYC).", "Together these used 6.8 vCPU-minutes."]}}